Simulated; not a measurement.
{"formula": "Rb5AuSb2", "space_group": "R-3m", "property": "refractive index and optical absorption", "method": {"name": "r²SCAN+rVV10 by independent particles, moved to HSE06's gap, without excitons, local fields, phonons or spin–orbit coupling", "program": "dft", "known_error": "In our tests on 54 crystals with direct gaps over 1.2 eV, it missed the refractive index measured below the gap by 3% on average, while Abbe numbers were about a quarter too high, and absorption near the edge was often only half the measured."}, "notes": ["If p, d or f levels of Au and Sb form a band edge, spin–orbit coupling mixes them, which can brighten a weak or forbidden transition, though not one that parity forbids, and can shrink the spread between polarisations.", "The onsets share the error of HSE06's gap. In our tests on 150 semiconductors to which it gave 1 to 4 eV, HSE06 missed the measured gap by 0.3 eV on average, and was up to about 1 eV too narrow in ionic ones.", "The remaining notes are on the crystal's structure and ground state.", "The gap in r²SCAN+rVV10 is typically 20 to 30% too narrow, by our tests."], "caution": "Some of these results are doubtful; see the notes after them.", "values": {"refractive_index_at_long_wavelengths": 2.56, "electronic_permittivity": 6.58, "refractive_index_at_589_nm": 3.58, "refractive_index_at_589_nm_by_polarisation": {"across c": 2.95, "along c": 4.6}, "birefringence_at_long_wavelengths": 0.578, "birefringence_at_589_nm": 1.647, "abbe_number": null, "onset_of_direct_absorption_at_1_per_μm_eV": 1.96, "onset_above_band_gap_eV": 0.53, "onset_of_direct_absorption_at_10_per_μm_eV": 2.2, "direct_absorption_at_589_nm_per_μm": 2.0, "efficiency_of_an_ideal_solar_cell_0.5_μm_thick_by_direct_absorption_percent": 17.4}, "structure": {"cell": {"a": 6.137, "c": 29.273}, "sites": [["Rb", "3a", 0, 0, 0], ["Rb", "6c", 0, 0, 0.1365], ["Rb", "6c", 0, 0, 0.2837], ["Au", "3b", 0, 0, 0.5], ["Sb", "6c", 0, 0, 0.4096]], "relaxed_in": "r²SCAN+rVV10", "starting_structure": "a calculated one from the Alexandria database"}, "ground_state": {"method": "r²SCAN+rVV10", "program": "dft", "energy_above_hull_meV_per_atom": 0, "magnetic_order": "none"}, "notes_on_the_results": {"notes": ["Every transition is moved up by 0.18 eV, which makes the least direct gap 1.68 eV, as in HSE06. The band gap in HSE06 is 1.43 eV, and without phonons nothing is absorbed between the two.", "The transition across r²SCAN+rVV10's least direct gap, at Γ, is forbidden or nearly so: its Kane energy 2|p|²/m is under 0.01 eV. The first transition at that point whose mean Kane energy is 1 eV or more lies 0.47 eV higher.", "Some polarisation reaches 1 per μm at 1.91 eV, and at 2.03 eV all of them do, a spread of 0.12 eV. By axis, it is first reached at 1.91 eV across c and 2.03 eV along c.", "Up to 9 eV, the mean ε₂, smoothed by 0.1 eV, has peaks of 10 at 3.5 eV, 4.8 at 4.9 eV and 1.4 at 8.0 eV.", "Light of 589 nm lies above the direct gap, so the index there is the real part of a complex one, which we haven't tested and which can change fast with the wavelength. The mean index rises by 0.0440 from 656 to 486 nm, for an Abbe number of 59.2, which doesn't count, since the crystal absorbs at or near those wavelengths.", "Sunlight (AM1.5G) offers 31.6 mA/cm² above the band gap of 1.43 eV, of which a film 500 nm thick on a mirror, with no reflection at its front, absorbs 16.9 by direct transitions. With only the radiative loss of a perfect absorber with that gap, a film's efficiency would be 17.4%.", "Spin–orbit coupling, which is left out, narrows the least direct gap by 0.17 eV, and may move the onsets by as much. The absorption at 589 nm could then be much stronger."]}, "run_times": {"this_property": ["HSE06 single point with band energies (8 atoms, 49 k-points, bands at 4 k-points): 27 s on 16 vCPUs (Intel Xeon).", "r²SCAN+rVV10 single point with independent-particle optics (8 atoms, 64 k-points, 101 bands, k·p interpolation between the k-points): 30 s on 4 vCPUs (AMD EPYC).", "r²SCAN+rVV10 single point with independent-particle optics (8 atoms, 64 k-points, 1 k-point for the optics, 15 empty bands): 21 s on 4 vCPUs (AMD EPYC).", "Together these used 11 vCPU-minutes."]}}